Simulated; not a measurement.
{"formula": "Ca2TiO4", "space_group": "Pnma", "property": "point defect", "of": {"defect": "F on O's site", "site": ["O", "8d", 0.1633, 0.5397, 0.2802]}, "method": {"name": "HSE06 supercell at one k-point, with the atoms held where r²SCAN left them after a search in PBEsol, and corrected for its size", "program": "VASP 6.6.1, with our DFT code for the band gap and the permittivities, and pydefect 0.10.1 for the correction"}, "notes": ["Charges from +1 to −1 were calculated, in a supercell of 112 atoms whose images lie 12.7 Å apart. There, at one mean-value k-point, away from Γ, VASP relaxed twelve defect structures with PBEsol, and then, with r²SCAN, the best at each charge that the defect held. A relaxation stops, often at its first step in the second functional, once it is predicted to gain under 4 meV more in the first or 8 meV in the second, and that gain is counted. One that runs out of steps may have up to 50 meV left. The size correction (after Kumagai and Oba) uses a static permittivity of 8.2 to 8.6 by axis. Of three sites it is on the one that is lowest at a charge of +1, by 0.06 and 0.15 eV in PBEsol. Its other charges were started only there, and on another site its levels may differ.", "Only the nearest neighbours are listed, so longer bonds may be left out.", "The remaining notes are on the crystal's structure and ground state.", "In a wide-gap oxide of Ti, V, Nb, Ta, Mo or W, the gap in r²SCAN is typically 0 to 15% below the measured edge of absorption, by our tests."], "caution": "Some of these results are doubtful; see the notes after them.", "structure": {"cell": {"a": 11.356, "b": 6.754, "c": 5.39}, "sites": [["Ca", "4a", 0, 0, 0], ["Ca", "4c", 0.2223, 0.25, 0.4929], ["Ti", "4c", 0.4038, 0.25, 0.9351], ["O", "4c", 0.0479, 0.25, 0.7152], ["O", "4c", 0.4071, 0.25, 0.2755], ["O", "8d", 0.1633, 0.5397, 0.2802]], "relaxed_in": "r²SCAN", "starting_structure": "a guess, made by putting other elements into another crystal's structure, and relaxing or resizing it with learned potentials"}, "values": {"host_band_gap_eV": 5.83, "stable_charges": [1, 0, -1], "transition_levels": [{"charges": "+1/0", "above_valence_band_eV": 4.38, "below_conduction_band_eV": 1.45}, {"charges": "0/-1", "above_valence_band_eV": 5.53, "below_conduction_band_eV": 0.3}]}, "ground_state": {"method": "r²SCAN", "program": "our DFT code", "energy_above_hull_meV_per_atom": 0, "magnetic_order": "none"}, "notes_on_the_results": {"notes": ["VASP then ran HSE06 on three of the defect's structures and on the perfect cell, with the atoms held. Those are the states that were stable in r²SCAN or might become so, and the hybrid hasn't tested any other charge. The valence-band top is the perfect cell's highest level, moved by r²SCAN's step from its k-point to the true top, and the gap of 5.8 eV is HSE06's by our DFT code.", "As the Fermi level rises through the gap, the defect's charge goes from +1 to 0, then −1. (+1/0) lies 4.38 eV above the valence-band top and 1.45 eV below the conduction-band bottom. (0/−1) lies 5.53 eV above the valence-band top and 0.30 eV below the conduction-band bottom.", "Counting from the valence-band top, the study from r²SCAN's energies, in the same gap, has (+1/0) at 4.51 eV; (0/−1) at 5.31 eV.", "At a charge of +1, it has 1 Ti at 1.94 Å and 1 Ca at 2.45 Å, where O had 1 Ti at 1.82 Å and 1 Ca at 2.36 Å. At a charge of 0, with one unpaired electron and 88% of the atoms' spin on one Ti, it has 1 Ti at 2.11 Å and 3 Ca at 2.33 to 2.62 Å, where O had 1 Ti at 1.82 Å and 3 Ca at 2.36 to 2.47 Å. At a charge of −1, it has 3 Ca at 2.26 to 2.46 Å, where O had 1 Ti at 1.82 Å and 3 Ca at 2.36 to 2.47 Å (of which 1 Ti is now 3.26 Å away), and lies 0.9 Å off the site.", "In the study in r²SCAN, the last electron at a charge of −1 is bound hardly more deeply, if at all, than one that traps itself in the perfect crystal, which gains 0.63 eV with its self-interaction avoided. So it may belong or pass to the host, and that charge may not be stable. In such a compound of Ti, HSE06's gap may be too wide as well as too narrow, and the levels' depths err with it."], "on_the_method": {"known_error": "Twenty donors' levels were 0.13 eV from measured ones on average, but the eight deeper than 0.1 eV were 0.3 off and the worst 1.2."}}, "run_times": {"this_property": ["Our DFT code, r²SCAN single point (28 atoms, 24 k-points): 15 s on 4 vCPUs (AMD EPYC).", "Our DFT code, HSE06 single point (28 atoms, 18 k-points): 84 s on 16 vCPUs (AMD EPYC).", "Our DFT code, r²SCAN single point with band energies (28 atoms, 64 k-points, bands at 4 k-points): 12 s on 16 vCPUs (AMD EPYC).", "Our DFT code, r²SCAN DFPT Γ-point phonons, permittivity and Born charges with their ground state (28 atoms, 24 k-points, further k-points of its own for the field's response): 58 s on 16 vCPUs (AMD EPYC).", "pydefect, finite-size charge corrections, 13 runs: 2 to 3 s each on 4 vCPUs, summing to 30 s.", "Its runs, timed or not, include those on the perfect crystal, and the semilocal search for the defect's structures."]}}